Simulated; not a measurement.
{"series": "Pb adatoms on metals' close-packed faces", "what_changes": "the substrate's metal", "about": "These values are gathered from the members' own records, and the series may have further members that aren't given here. A pair of members is compared in the methods that have both. The methods disagree on it if two put it in opposite orders, each by more than any stated margin, and it's otherwise too close to tell if one is within that margin. Signs are counted likewise. A percentage is null where the mean size is within the margin. Agreement between methods doesn't show that they're right.", "quantities": [{"quantity": "barrier for hopping, in the easiest direction, in eV", "methods_and_checks": ["Plane-wave PAW in the DFT code. Sites and paths were searched on a learned potential that was corrected to each member's first method, and were converged in every semilocal one, while any hybrid's values are single points. A barrier for hopping is the highest saddle on the lowest route that was found from the adatom's lowest site to a copy of it, less that site's energy. On flat faces, mostly of metals, r²SCAN+rVV10's barriers have a median error of 26% against 87 measurements, which misses our mark of 20%."], "members": [{"member": "Mg(0001)", "r²SCAN+rVV10": 0.03, "PBEsol": 0.038, "RPBE": 0.028}, {"member": "Al(111)", "r²SCAN+rVV10": 0.032, "PBEsol": 0.024, "RPBE": 0.034}, {"member": "Ti(0001)", "note": "Its own record lists a doubt.", "PBEsol": 0.036, "r²SCAN+rVV10": 0.072, "RPBE": 0.052}, {"member": "Ni(111)", "RPBE": 0.04, "r²SCAN+rVV10": 0.056}, {"member": "Cu(111)", "r²SCAN+rVV10": 0.041, "PBEsol": 0.041, "RPBE": 0.037}, {"member": "Zn(0001)", "r²SCAN+rVV10": 0.041, "PBEsol": 0.041, "RPBE": 0.023}, {"member": "Zr(0001)", "note": "Its own record lists a doubt.", "PBEsol": 0.088, "r²SCAN+rVV10": 0.138, "RPBE": 0.103}, {"member": "Ru(0001)", "note": "Its own record lists a doubt.", "r²SCAN+rVV10": 0.054, "PBEsol": 0.05, "RPBE": 0.034}, {"member": "Rh(111)", "note": "Its own record lists a doubt.", "PBEsol": 0.084, "r²SCAN+rVV10": 0.091, "RPBE": 0.074}, {"member": "Pd(111)", "note": "Its own record lists a doubt.", "PBEsol": 0.111, "r²SCAN+rVV10": 0.112, "RPBE": 0.098}, {"member": "Ag(111)", "r²SCAN+rVV10": 0.05, "PBEsol": 0.059, "RPBE": 0.034}, {"member": "Hf(0001)", "note": "Its own record lists a doubt.", "PBEsol": 0.134, "r²SCAN+rVV10": 0.162, "RPBE": 0.123}, {"member": "Re(0001)", "note": "Its own record lists a doubt.", "r²SCAN+rVV10": 0.105, "PBEsol": 0.092, "RPBE": 0.086}, {"member": "Os(0001)", "r²SCAN+rVV10": 0.077, "PBEsol": 0.065, "RPBE": 0.05}, {"member": "Ir(111)", "r²SCAN+rVV10": 0.094, "PBEsol": 0.086, "RPBE": 0.072}, {"member": "Pt(111)", "note": "Its own record lists a doubt.", "r²SCAN+rVV10": 0.14, "PBEsol": 0.133, "RPBE": 0.118}, {"member": "Au(111)", "r²SCAN+rVV10": 0.1, "PBEsol": 0.105, "RPBE": 0.073}], "agreement": {"margin": 0.02, "RPBE against r²SCAN+rVV10": {"on_each_member's_sign": {"agree": 17, "disagree": 0}, "on_each_pair's_order": {"agree": 85, "disagree": 0, "too_close_to_tell": 51}, "mean_difference": -0.0186, "mean_absolute_difference_as_percent_of_the_mean_size": 22.9, "mean_absolute_difference_in_changes_between_members_as_percent_of_their_mean_size": 25.4}, "PBEsol against r²SCAN+rVV10": {"on_each_member's_sign": {"agree": 16, "disagree": 0}, "on_each_pair's_order": {"agree": 78, "disagree": 2, "too_close_to_tell": 40}, "mean_difference": -0.0095, "mean_absolute_difference_as_percent_of_the_mean_size": 14.6, "mean_absolute_difference_in_changes_between_members_as_percent_of_their_mean_size": 35.7}}}, {"quantity": "adsorption energy, in eV", "methods_and_checks": ["Plane-wave PAW in the DFT code. Sites and paths were searched on a learned potential that was corrected to each member's first method, and were converged in every semilocal one, while any hybrid's values are single points. An adsorption energy is from the clean slab and the free atom, and is negative where the atom binds. Against 26 measured adsorption energies of metal atoms, nearly all on metals, r²SCAN+rVV10's median error is 26% (0.53 eV; always guessing the measured median gives 15%), and it binds too strongly in 21. That misses our mark of 10%."], "members": [{"member": "Mg(0001)", "r²SCAN+rVV10": -2.755, "PBEsol": -2.99, "RPBE": -2.378}, {"member": "Al(111)", "r²SCAN+rVV10": -2.984, "PBEsol": -3.23, "RPBE": -2.551}, {"member": "Ti(0001)", "note": "Its own record lists a doubt.", "PBEsol": -4.296, "r²SCAN+rVV10": -4.046, "RPBE": -3.54}, {"member": "Ni(111)", "RPBE": -3.418, "r²SCAN+rVV10": -4.134}, {"member": "Cu(111)", "r²SCAN+rVV10": -3.391, "PBEsol": -3.519, "RPBE": -2.669}, {"member": "Zn(0001)", "r²SCAN+rVV10": -2.322, "PBEsol": -2.555, "RPBE": -1.783}, {"member": "Zr(0001)", "note": "Its own record lists a doubt.", "PBEsol": -4.095, "r²SCAN+rVV10": -4.029, "RPBE": -3.326}, {"member": "Ru(0001)", "note": "Its own record lists a doubt.", "r²SCAN+rVV10": -4.344, "PBEsol": -4.473, "RPBE": -3.585}, {"member": "Rh(111)", "note": "Its own record lists a doubt.", "PBEsol": -4.669, "r²SCAN+rVV10": -4.533, "RPBE": -3.745}, {"member": "Pd(111)", "note": "Its own record lists a doubt.", "PBEsol": -4.962, "r²SCAN+rVV10": -4.758, "RPBE": -3.944}, {"member": "Ag(111)", "r²SCAN+rVV10": -2.771, "PBEsol": -3.025, "RPBE": -2.106}, {"member": "Hf(0001)", "note": "Its own record lists a doubt.", "PBEsol": -4.079, "r²SCAN+rVV10": -4.084, "RPBE": -3.356}, {"member": "Re(0001)", "note": "Its own record lists a doubt.", "r²SCAN+rVV10": -4.011, "PBEsol": -4.131, "RPBE": -3.279}, {"member": "Os(0001)", "r²SCAN+rVV10": -4.472, "PBEsol": -4.564, "RPBE": -3.714}, {"member": "Ir(111)", "r²SCAN+rVV10": -4.599, "PBEsol": -4.654, "RPBE": -3.782}, {"member": "Pt(111)", "note": "Its own record lists a doubt.", "r²SCAN+rVV10": -5.069, "PBEsol": -5.063, "RPBE": -4.196}, {"member": "Au(111)", "r²SCAN+rVV10": -3.487, "PBEsol": -3.671, "RPBE": -2.772}], "agreement": {"margin": 0.02, "all methods": {"on_each_member's_sign": {"agree": 17, "disagree": 0}, "on_each_pair's_order": {"agree": 128, "disagree": 5, "too_close_to_tell": 3}}, "RPBE against r²SCAN+rVV10": {"on_each_member's_sign": {"agree": 17, "disagree": 0}, "on_each_pair's_order": {"agree": 131, "disagree": 2, "too_close_to_tell": 3}, "mean_difference": 0.685, "mean_absolute_difference_as_percent_of_the_mean_size": 17.7, "mean_absolute_difference_in_changes_between_members_as_percent_of_their_mean_size": 16.7}, "PBEsol against r²SCAN+rVV10": {"on_each_member's_sign": {"agree": 16, "disagree": 0}, "on_each_pair's_order": {"agree": 113, "disagree": 2, "too_close_to_tell": 5}, "mean_difference": -0.145, "mean_absolute_difference_as_percent_of_the_mean_size": 3.8, "mean_absolute_difference_in_changes_between_members_as_percent_of_their_mean_size": 11.0}}}]}